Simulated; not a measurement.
{"formula": "MgRh4Zn2Si", "space_group": "P4/mmm", "property": "plasma frequency and Fermi velocity", "method": {"name": "r²SCAN", "program": "The DFT code and BoltzTraP2 26.3.1", "known_error": "In our tests on 28 metals, its plasma frequencies missed the measured ones by 13% in the median and were mostly too high, most of all in the magnets Fe and FeSn, at 1.7 and 2.6 times the measured."}, "notes": ["BoltzTraP2 interpolated the bands from 189 irreducible k-points. The sums over the Fermi surface are at 300 K, without spin–orbit coupling. The plasma frequency is Drude's, unscreened. All electrons are taken to have one mean free path λ, which isn't calculated. Correlations that make electrons heavier are left out."], "structure": {"cell": {"a": 4.199, "c": 6.038}, "sites": [["Mg", "1a", 0, 0, 0], ["Rh", "4i", 0, 0.5, 0.2656], ["Zn", "1b", 0, 0, 0.5], ["Zn", "1c", 0.5, 0.5, 0], ["Si", "1d", 0.5, 0.5, 0.5]], "relaxed_in": "r²SCAN", "starting_structure": "a calculated one from the Open Quantum Materials Database"}, "values": {"plasma_frequency_eV": 5.69, "rms_fermi_velocity_1e5_m_per_s": 7.76, "resistivity_times_mean_free_path_1e-16_ohm_m2": 12.3, "lowest_plasma_frequency_eV": 5.25, "highest_plasma_frequency_eV": 5.9, "resistivity_times_mean_free_path_along_best_axis_1e-16_ohm_m2": 11.4, "resistivity_times_mean_free_path_along_worst_axis_1e-16_ohm_m2": 14.6}, "ground_state": {"method": "r²SCAN", "program": "dft", "energy_above_hull_meV_per_atom": 6, "magnetic_order": "none"}, "notes_on_the_results": {"notes": ["The plasma frequency is 5.90 eV in the ab plane and 5.25 along c, with a root mean square of 5.69. On their own k-mesh, these sums have 0.27 states per eV and atom at the Fermi level.", "The resistivity times λ is 11.4 × 10⁻¹⁶ Ω m² in the ab plane and 14.6 along c, with a harmonic mean of 12.3."]}, "run_times": {"this_property": ["r²SCAN single point with band energies, 2 runs (8 atoms, 392 k-points): 13 s (bands at 75 k-points) and 16 s (bands at 189 k-points) on 4 vCPUs (AMD EPYC).", "r²SCAN single point with band energies (8 atoms, 392 k-points, bands at 320 k-points): 9 s on 16 vCPUs (AMD EPYC).", "BoltzTraP2, band interpolation and Boltzmann transport, 2 runs (8 atoms, 7 bands): 14 s (189 irreducible k-points) and 15 s (75 irreducible k-points) on 4 vCPUs (Intel Xeon).", "Together these used 6.3 vCPU-minutes."]}}